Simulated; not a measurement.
{"series": "one dangling bond's passivants (at H94, a dangling bond on Ge, backed by three O) in a stack of GeO₂ on Ge(111), by the passivant", "what_changes": "the passivant", "about": "These values are gathered from the members' own records, and the series may have further members that aren't given here. A pair of members is compared in the methods that have both. The methods disagree on it if two put it in opposite orders, each by more than any stated margin, and it's otherwise too close to tell if one is within that margin. Signs are counted likewise. A percentage is null where the mean size is within the margin. Agreement between methods doesn't show that they're right.", "quantities": [{"quantity": "the binding energy against the free atoms or radicals, in eV, with the Fermi level at mid-gap in Ge", "methods_and_checks": ["Plane-wave PAW DFT, with waves that fade out about a cutoff of 510 eV and end at 561, the one k-point (¼, ¼, ¼) and 0.01 eV of Gaussian smearing. The meta-GGA r²SCAN and the screened hybrid HSE06 each relaxed all the atoms, at a fixed lattice. The learned potential PET-MAD proposed the forms. Each defect is in its lowest held charge, and a group such as OH is whole unless a note says otherwise. A layer's band edges are calculated apart, in the same functional on a k-mesh, and lined up by the potential at its inner atoms. They are the bulk material's, and lack a thin layer's confinement, though a monolayer's are those of the lone sheet. A crystal's have r²SCAN's shift from spin–orbit coupling, which nothing else has, and a glass's lie in the tails of its bands. Against 10 measured activation energies of H₂'s reaction with dangling bonds and of the H's loss, with zero-point terms, HSE06 was 0.35 eV off on average (16% of their size). That missed our marks, but beat predicting no change between like cases. The others' mean misses were: HISS 0.36 eV (17%), r²SCAN 0.39 eV (18%). At the Si and Ge of a channel, its barriers counted from H₂ in the gas were on average 0.33 eV too low (21%), and its energies to free an H atom 0.48 eV too high (18%). Some of the measured barriers count from H₂ dissolved in the oxide, which could move that first error by 0.1 eV (6%) either way. Those are all in Si, SiGe, SiC or SiO₂, and no other material's, passivant's or step's energy was checked. r²SCAN's anharmonic X–H stretches were on average 2.6% from 12 measured ones, some of them on free surfaces. That failed our check, as it did no better between like cases than predicting no change. Against 10 measured levels of dangling bonds at Si and SiC under SiO₂, HSE06 was 0.58 eV off on average (28% of the gap). That failed our check, as it did no better between like cases than predicting no change. On Si its +1/0 levels were on average 0.31 eV too low (28%), and its 0/−1 levels 0.13 eV too high (12%). On SiC those of a C adatom over a second-layer C, which may not be the measured centre, were 2.01 eV too high (62%). Against 46 measured levels of main-group defects in bulk crystals, placed in the middle of such stacks' channels, HSE06 gave a value for 43, and was 0.13 eV off on average (7% of the gap). That missed our marks, but beat predicting no change between like cases. Against 24 measured levels of transition metals placed likewise, HSE06 was 0.18 eV off on average (13% of the gap). That passed our check. Against 9 measured levels in insulators, which are less surely assigned, HSE06 gave a value for 7, and was 0.54 eV off on average (8% of the insulator's calculated gap), mostly too low. That missed our marks, but beat predicting no change between like cases. Against 36 measured valence offsets at insulators, HSE06 was 0.73 eV off on average (36% of their size), mostly too low. That missed our marks, but beat predicting no change between like cases. HSE06's isotropic hyperfine couplings were a median of 22% from 9 measured ones. That missed our marks, but beat predicting no change between like cases. For GeO₂ on Ge(111), the HSE06 barrier for holes from Ge into amorphous GeO₂, as a mean over its interfaces, is 0.59 eV (15%) under the median of 3 laboratories' measurements, which span 0.9 eV."], "members": [{"member": "F", "note": "At mid-gap HSE06 has the charge +1 when bare, and 0 with the passivant. The stack was built round an H atom at this site, so a larger passivant may have less room than one that was there as the insulator grew.", "HSE06": 5.11, "HISS": 5.39, "r²SCAN": 5.31}, {"member": "H", "note": "At mid-gap HSE06 has the charge +1 when bare, and 0 with the passivant.", "HSE06": 3.53, "HISS": 3.75, "r²SCAN": 3.61}], "agreement": {"margin": 0.05, "all methods": {"on_each_member's_sign": {"agree": 2, "disagree": 0}, "on_each_pair's_order": {"agree": 1, "disagree": 0}}, "HISS against HSE06": {"on_each_member's_sign": {"agree": 2, "disagree": 0}, "on_each_pair's_order": {"agree": 1, "disagree": 0}, "mean_difference": 0.25, "mean_absolute_difference_as_percent_of_the_mean_size": 5.8, "mean_absolute_difference_in_changes_between_members_as_percent_of_their_mean_size": 3.8}, "r²SCAN against HSE06": {"on_each_member's_sign": {"agree": 2, "disagree": 0}, "on_each_pair's_order": {"agree": 1, "disagree": 0}, "mean_difference": 0.14, "mean_absolute_difference_as_percent_of_the_mean_size": 3.2, "mean_absolute_difference_in_changes_between_members_as_percent_of_their_mean_size": 7.6}}}, {"quantity": "the energy that passivation takes up, in eV, with atoms exchanged with their elements and the Fermi level at mid-gap in Ge", "methods_and_checks": ["Plane-wave PAW DFT, with waves that fade out about a cutoff of 510 eV and end at 561, the one k-point (¼, ¼, ¼) and 0.01 eV of Gaussian smearing. The meta-GGA r²SCAN and the screened hybrid HSE06 each relaxed all the atoms, at a fixed lattice. The learned potential PET-MAD proposed the forms. Each defect is in its lowest held charge, and a group such as OH is whole unless a note says otherwise. A layer's band edges are calculated apart, in the same functional on a k-mesh, and lined up by the potential at its inner atoms. They are the bulk material's, and lack a thin layer's confinement, though a monolayer's are those of the lone sheet. A crystal's have r²SCAN's shift from spin–orbit coupling, which nothing else has, and a glass's lie in the tails of its bands. Against 10 measured activation energies of H₂'s reaction with dangling bonds and of the H's loss, with zero-point terms, HSE06 was 0.35 eV off on average (16% of their size). That missed our marks, but beat predicting no change between like cases. The others' mean misses were: HISS 0.36 eV (17%), r²SCAN 0.39 eV (18%). At the Si and Ge of a channel, its barriers counted from H₂ in the gas were on average 0.33 eV too low (21%), and its energies to free an H atom 0.48 eV too high (18%). Some of the measured barriers count from H₂ dissolved in the oxide, which could move that first error by 0.1 eV (6%) either way. Those are all in Si, SiGe, SiC or SiO₂, and no other material's, passivant's or step's energy was checked. r²SCAN's anharmonic X–H stretches were on average 2.6% from 12 measured ones, some of them on free surfaces. That failed our check, as it did no better between like cases than predicting no change. Against 10 measured levels of dangling bonds at Si and SiC under SiO₂, HSE06 was 0.58 eV off on average (28% of the gap). That failed our check, as it did no better between like cases than predicting no change. On Si its +1/0 levels were on average 0.31 eV too low (28%), and its 0/−1 levels 0.13 eV too high (12%). On SiC those of a C adatom over a second-layer C, which may not be the measured centre, were 2.01 eV too high (62%). Against 46 measured levels of main-group defects in bulk crystals, placed in the middle of such stacks' channels, HSE06 gave a value for 43, and was 0.13 eV off on average (7% of the gap). That missed our marks, but beat predicting no change between like cases. Against 24 measured levels of transition metals placed likewise, HSE06 was 0.18 eV off on average (13% of the gap). That passed our check. Against 9 measured levels in insulators, which are less surely assigned, HSE06 gave a value for 7, and was 0.54 eV off on average (8% of the insulator's calculated gap), mostly too low. That missed our marks, but beat predicting no change between like cases. Against 36 measured valence offsets at insulators, HSE06 was 0.73 eV off on average (36% of their size), mostly too low. That missed our marks, but beat predicting no change between like cases. HSE06's isotropic hyperfine couplings were a median of 22% from 9 measured ones. That missed our marks, but beat predicting no change between like cases. For GeO₂ on Ge(111), the HSE06 barrier for holes from Ge into amorphous GeO₂, as a mean over its interfaces, is 0.59 eV (15%) under the median of 3 laboratories' measurements, which span 0.9 eV."], "members": [{"member": "F", "note": "At mid-gap HSE06 has the charge +1 when bare, and 0 with the passivant. The stack was built round an H atom at this site, so a larger passivant may have less room than one that was there as the insulator grew.", "HSE06": -4.33, "HISS": -4.74, "r²SCAN": -4.46}, {"member": "H", "note": "At mid-gap HSE06 has the charge +1 when bare, and 0 with the passivant.", "HSE06": -1.26, "HISS": -1.49, "r²SCAN": -1.28}], "agreement": {"margin": 0.05, "all methods": {"on_each_member's_sign": {"agree": 2, "disagree": 0}, "on_each_pair's_order": {"agree": 1, "disagree": 0}}, "HISS against HSE06": {"on_each_member's_sign": {"agree": 2, "disagree": 0}, "on_each_pair's_order": {"agree": 1, "disagree": 0}, "mean_difference": -0.32, "mean_absolute_difference_as_percent_of_the_mean_size": 11.4, "mean_absolute_difference_in_changes_between_members_as_percent_of_their_mean_size": 5.9}, "r²SCAN against HSE06": {"on_each_member's_sign": {"agree": 2, "disagree": 0}, "on_each_pair's_order": {"agree": 1, "disagree": 0}, "mean_difference": -0.075, "mean_absolute_difference_as_percent_of_the_mean_size": 2.7, "mean_absolute_difference_in_changes_between_members_as_percent_of_their_mean_size": 3.6}}}]}